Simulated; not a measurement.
{"formula": "Ba7Zr(BO3)6", "space_group": "R-3", "property": "point defect", "of": {"defect": "interstitial O"}, "method": {"name": "r²SCAN supercell at one k-point, searched from several starting structures in PBEsol, relaxed in VASP, given its energies by single points in our DFT code, corrected for its size, and set against HSE06's band edges", "program": "VASP 6.6.1 for the supercells' structures, with our DFT code for their energies, our DFT code for the band edges and the permittivity, and pydefect 0.10.1 for the correction", "known_error": "This sort of defect wasn't checked systematically, but donors' levels deeper than 0.1 eV were 0.4 eV from measured ones on average, and anion vacancies' 0.6 eV; formation energies were 0.5 eV off for Schottky and Frenkel pairs, nearly all in halides, and a like calculation of neutral oxygen vacancies was 0.8 eV off. All those tests but the oxygen vacancies' had VASP's energies for the supercells, and not our DFT code's. The cells weren't relaxed again in our DFT code, which would usually change the energies only slightly."}, "notes": ["Charges from +2 to −2 were calculated, in a supercell of 64 atoms whose images lie 10.0 Å apart. There, at one mean-value k-point, away from Γ, VASP relaxed 15 defect structures with PBEsol, and then, with r²SCAN, the best at each charge that the defect held. A relaxation stops, often at its first step in the second functional, once it is predicted to gain under 4 meV more in the first or 8 meV in the second, and that gain is counted. One that runs out of steps may have up to 50 meV left. The size correction (after Kumagai and Oba) uses a static permittivity of 12.1 to 12.5 by axis.", "The remaining notes are on the crystal's structure and ground state.", "The gap in r²SCAN is typically 20 to 30% too narrow, by our tests."], "caution": "Some of these results are doubtful; see the notes after them.", "structure": {"cell": {"a": 13.146, "c": 9.697}, "sites": [["Ba", "3a", 0, 0, 0], ["Ba", "18f", 0.0396, 0.4667, 0.309], ["Zr", "3b", 0, 0, 0.5], ["B", "18f", 0.0583, 0.1952, 0.248], ["O", "18f", -0.0032, 0.7459, 0.7961], ["O", "18f", 0.0382, 0.1495, 0.3839], ["O", "18f", 0.0443, 0.8656, 0.1677]], "relaxed_in": "r²SCAN", "starting_structure": "a guess, made by putting other elements into another crystal's structure, and relaxing or resizing it with learned potentials"}, "values": {"host_band_gap_eV": 5.74, "stable_charges": [1, 0, -2], "further_charges_may_be_stable": true, "transition_levels": [{"charges": "+1/0", "above_valence_band_eV": 0.83, "below_conduction_band_eV": 4.91}, {"charges": "0/-2", "above_valence_band_eV": 2.68, "below_conduction_band_eV": 3.06}], "formation_energy_with_fermi_level_at_valence_band_top_eV": {"+1": 1.24, "0": 2.07, "-1": 4.78, "-2": 7.43}, "formation_energy_with_fermi_level_in_mid_gap_eV": 1.68, "growth_for_these_energies": {"favours_the_defect": "most", "chemical_potentials_from_elements_at_0_K_eV": {"O": -1.1}, "in_equilibrium_with": ["O₂ gas at 1000 K and 1 bar"]}, "opposite_growth": {"chemical_potentials_from_elements_at_0_K_eV": {"O": -4.56}, "in_equilibrium_with": ["solid Ba₃(BO₃)₂ from our own calculations", "solid BaZrO₃ from the Materials Project", "solid ZrB₂ from the Materials Project"], "adds_to_formation_energy_eV": 3.46}, "unpaired_electrons": {"+1": 1, "0": 0, "-2": 0}}, "ground_state": {"method": "r²SCAN", "program": "our DFT code", "energy_above_hull_meV_per_atom": 0, "magnetic_order": "none"}, "notes_on_the_results": {"notes": ["Aligned by the mean electrostatic potential, HSE06's valence-band top lies 0.82 eV below r²SCAN's, and its conduction-band bottom 0.39 eV above r²SCAN's, whose gap is 4.53 eV with the supercell's settings. Unless it is said below, a deep level stays put while those edges move, so its depth changes by that edge's shift.", "The formation energies and levels are from single points in our DFT code with r²SCAN, at the same k-point, on the structures that VASP relaxed: the perfect cell's and the defect's at charges of +2, +1, 0, −1 and −2. The elements' energies are our DFT code's too, as the chemical potentials are. The structures, the spins, the orbitals that decide which states count and the relaxation that follows a capture are VASP's. So are r²SCAN's own gap and band edges above, and the energy by which the perfect crystal traps a carrier, which therefore compares only roughly with the energies here.", "The level (0/−2) takes more than one electron at once, but there the charge −1 lies 0.03 eV higher, so near that a negative U isn't shown.", "At a charge of −2, it has 1 Zr at 1.84 Å, 1 B at 2.46 Å and 1 Ba at 2.51 Å. At a charge of 0, it has 1 O at 1.47 Å. At a charge of +1, with one unpaired electron and 69% of the atoms' spin on three O, it has 1 O at 1.41 Å.", "From its element at 0 K, whatever else that would form, it costs 1.10 eV less.", "At a charge of 0 the defect can capture an electron from the conduction-band bottom, which frees 3.03 eV. Its luminescence isn't settled, since with the atoms held the charge of −1 didn't stay on the defect, so these numbers are only for information. The atoms then move, and give 3.28 eV to phonons, which is more than that, so it gives off no light. Of that relaxation, 0.22 eV is the correction for the cell's size, mostly for the ions' polarisation beyond it. The motion and its forces are only those within the cell. By the forces that set off that motion, the phonons' mean energy is 24 meV, and so the Huang–Rhys factor is 136. The two states' parabolas cross 0.00 eV up, which is the classical barrier to capture without light. Any error in HSE06's gap passes into these energies. This capture is at the level (0/−1), 2.71 eV above the valence-band top and 3.03 eV below the conduction-band bottom. That isn't among the levels above, since the state at a charge of −1 misses being stable by 0.03 eV where it comes nearest. In that state, with one unpaired electron and 81% of the atoms' spin on two O, it has 1 B at 1.59 Å and 1 Zr at 2.08 Å, and one O atom has moved 0.7 Å away from it. The atoms' path between the two charges isn't known, so the phonons' energy, the Huang–Rhys factor and the barrier can't be trusted. The electron is taken from its band's edge, though by this method it first traps itself in this crystal, by 1.09 eV, which would lower the zero-phonon line by as much.", "With the Fermi level at the valence-band top, the formation energy is 2.50 eV at a charge of +2. By these runs that charge is never stable, and in a larger cell the defect may not keep it.", "O₂ is taken as no richer than at 1000 K and 1 bar, and all else is at 0 K. With the Fermi level less than 2.03 eV below the conduction-band bottom its energy is below zero, so it would form until it had pushed the Fermi level back.", "By this method, the last hole at a charge of +1 is bound hardly more deeply, if at all, than one that traps itself in the perfect crystal, which gains 0.95 eV with its self-interaction avoided. So it may belong or pass to the host, and that charge may not be stable. Each charge's spin was chosen at a k-point that splits degenerate levels, and in PBEsol unless another came close there, so a higher one may be the true one. Only its likeliest places were calculated, so a lower one may have been missed. Only the nearest neighbours are listed, so longer bonds may be left out. HSE06 often makes so wide a gap too narrow, by a few tenths of an eV or, in the widest, by over 2 eV, so levels may lie further from one edge or both than is given, and one just inside the true gap may be missed. The edges' error also passes into the formation energies of charged states, and of those with a shallow or localised carrier."]}, "run_times": {"this_property": ["Our DFT code, r²SCAN single point (32 atoms, 3×3×3 k-mesh): 19 s on 4 vCPUs (Intel Xeon).", "Our DFT code, HSE06 single point with band energies (32 atoms, 3×3×3 k-mesh, bands at 1 k-point): 2.6 min on 16 vCPUs (AMD EPYC).", "Our DFT code, r²SCAN single point with band energies (32 atoms, 54 k-points, bands at 4 k-points): 10 s on 16 vCPUs (AMD EPYC).", "Our DFT code, r²SCAN DFPT Γ-point phonons, permittivity and Born charges with their ground state (32 atoms, 3×3×3 k-mesh, further k-points of its own for the field's response): 58 s on 16 vCPUs (AMD EPYC).", "pydefect, finite-size charge corrections, 18 runs: 2 to 3 s each on 4 vCPUs (AMD EPYC), summing to 49 s.", "Our DFT code, r²SCAN single point, 6 runs (1 k-point): from 18 s (65 atoms, charged cell) to 76 s (65 atoms, spin-polarised, charged cell) on 4 vCPUs (Intel Xeon), summing to 4.7 min.", "Its runs, timed or not, include those on the perfect crystal, and any on an element, but not those behind its hull of competing phases."]}}